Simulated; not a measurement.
{"title": "Diffusion of Y through Ir, by vacancies", "series": ["Guests in Ir, on the host's site", "Y in elemental metals, on the host's site"], "method": "Plane-wave PAW DFT in our DFT code, in a neutral periodic cell of the ideal crystal, of fixed size, at 0 K, with no zero-point energy or spin–orbit coupling. The learned potential PET-OMat-S 1.0 proposed starting structures, and gives none of the values. r²SCAN relaxed them with quicker settings: a 2×2×2 k-mesh, a smearing of 0.2 eV, coarser grids, larger cores for a host's late metals, and plane waves that fade out around 390 eV. r²SCAN's energies are single points at those structures, on a 6×6×6 mesh (interpolated from a coarser one) with that cutoff at 570 eV and a search for lower electronic and magnetic states, and are extrapolated from a smearing of 0.1 eV to none. PBEsol, RPBE and optB86b-vdW gave single points on the coarse mesh, with spin only where r²SCAN has moments and with those structures stretched to each one's own lattice, and take r²SCAN's correction for the mesh.", "search": "The potential found 3 forms and tried 18 paths between them. r²SCAN then made 4 relaxations, screened the saddles that could matter by single points, and made 3 climbing-image elastic bands, from bent starts. No saddle's vibrations were calculated. The search allows one vacancy, within 4.9 Å of the guest, and at most one host atom on a wrong site, so it leaves out clusters of vacancies. This is diffusion through the perfect lattice, while in a real film grain boundaries are often much faster.", "definitions": "The migration barrier is the highest saddle of the lowest path found on which the guest can travel without end, over the defect's lowest form. The pair has to travel as a whole, so the vacancy must also get round the guest, or leave it and come back. A binding energy is positive where the two attract. The activation energies are the highest saddle over the lone guest on its site, with and without the cost of making the vacancy, and hold at low temperature while few guests are paired. But where a vacancy costs less than the binding energy, most guests on these sites are paired in equilibrium, so the one with equilibrium vacancies counts from the pair, and equals the migration barrier. Clusters aren't allowed for. A guest that prefers another sort of site has to pay that difference too. A removed host atom joins the host. A relaxation volume is by how much the defect would swell a free crystal, and directions are on the conventional cell's three axes.", "known_errors": "Against measurements, the main method's activation energies were 7% off on average (0.23 eV, and at worst 32% too low, for Pt in Pt) for self-diffusion in 9 metals, and 6% off on average (0.22 eV, and at worst 17% too high, for Al in Zr) for 14 solutes in Ni, W, Ti and Zr. Differences between guests in one host were off by 0.28 eV, which is 74% of their mean size, and 10 of the 11 over 0.3 eV had the right sign. That misses our mark for the differences. The barrier wasn't checked apart from the other terms. In tests, a final mesh 1.6 times as dense moved 9 barriers by 0.01 eV on average (0.4% of their size, and 0.03 eV at most), and 21 vacancies' formation energies by 0.03 eV on average (1.4% of their size, and 0.13 eV at most). Cells of twice the size moved 14 barriers by 0.09 eV on average (3.0% of their size, and 0.39 eV at most), and 12 vacancies' formation energies by 0.07 eV on average (2.3% of their size, and 0.29 eV at most). VASP in our DFT code's place moved 7 barriers by 0.01 eV on average (0.3% of their size, and 0.02 eV at most), and 4 vacancies' formation energies by 0.01 eV on average (0.3% of their size, and 0.02 eV at most). The search can miss a lower path or form. Of 53 routes that a test searched again, twice as hard and with other potentials, 4 ended with a saddle or a resting form over 0.1 eV lower, and 2 with one that much higher, by up to 23% of the barrier. Binding energies are less sure in proportion. The denser mesh moved 7 of them by 0.03 eV on average (9% of their size, and 0.06 eV at most), and the larger cells moved 10 by 0.04 eV (10%, and 0.14 eV at most).", "host": {"name": "Ir", "structure": "face-centred cubic", "space_group": "Fm-3m (225)", "r²SCAN lattice constants, Å": [3.845, 3.845, 3.845], "r²SCAN bulk modulus, GPa": 377, "supercell": "108 sites, at least 11.53 Å from their images"}, "values": {"migration barrier, eV": {"r²SCAN": 2.49, "PBEsol": 2.62, "RPBE": 2.3, "optB86b-vdW": 2.41}, "vacancy's formation energy, eV": {"r²SCAN": 1.66, "PBEsol": 1.84, "RPBE": 1.48, "optB86b-vdW": 1.75}, "activation energy with equilibrium vacancies, eV": {"r²SCAN": 3.69, "PBEsol": 4.08, "RPBE": 3.37, "optB86b-vdW": 3.78}, "binding energy of the lowest pair, eV": {"r²SCAN": 0.46, "PBEsol": 0.38, "RPBE": 0.41, "optB86b-vdW": 0.39}, "activation energy at a fixed concentration of vacancies, eV": {"r²SCAN": 2.03, "PBEsol": 2.24, "RPBE": 1.89, "optB86b-vdW": 2.03}, "r²SCAN binding energy of a pair 4.71 Å apart, partly with the quicker settings, eV": -0.14, "the path's highest hop that moves the guest": {"in which": "the guest moves 2.12 Å", "its top over the lowest pair, eV": {"r²SCAN": 0.86, "PBEsol": 0.87, "RPBE": 0.81, "optB86b-vdW": 0.87}}, "directions": "That barrier is for travel in all three dimensions.", "agreement": "r²SCAN, PBEsol, RPBE and optB86b-vdW put the migration barrier from 2.30 to 2.62 eV, a spread of 13% of r²SCAN's value."}, "rates": {"about": "Each is log₁₀ of a rate in s⁻¹, as ν exp(−E/kT) with that functional's energy. ν is 3.1 THz, the frequency in a sine-shaped well of the limiting hop's r²SCAN height, length and mass. That leaves out the entropy and the number of equivalent hops, which can add two or more decades, and an error of 0.1 eV is 0.75 decades at 400 °C.", "one pair's passages over the highest saddle": {"100 °C": {"r²SCAN": -21.1, "PBEsol": -22.9, "RPBE": -18.6, "optB86b-vdW": -20.1}, "400 °C": {"r²SCAN": -6.1, "PBEsol": -7.1, "RPBE": -4.7, "optB86b-vdW": -5.6}, "800 °C": {"r²SCAN": 0.8, "PBEsol": 0.2, "RPBE": 1.7, "optB86b-vdW": 1.2}}, "one guest atom's, with equilibrium vacancies": {"100 °C": {"r²SCAN": -37.3, "PBEsol": -42.6, "RPBE": -33.1, "optB86b-vdW": -38.6}, "400 °C": {"r²SCAN": -15.1, "PBEsol": -18.0, "RPBE": -12.8, "optB86b-vdW": -15.8}, "800 °C": {"r²SCAN": -4.8, "PBEsol": -6.7, "RPBE": -3.4, "optB86b-vdW": -5.3}}}, "the lowest form, in r²SCAN": {"form": "The guest is on a site of Ir, 0.3 Å from its centre. Empty site: Ir (2.4 Å from the guest).", "guest's nearest atoms' distances, Å": {"Ir": [2.71, 2.71, 2.71, 2.71, 2.8, 2.8, 2.9, 2.9, 2.9, 2.9, 3.01]}, "guest's Bader charge, e": 1.67, "guest's Bader volume, Å³": 11.8, "guest's moment, μB": 0.0, "relaxation volume, Å³": 3.2, "atoms around the guest (x y z from it, Å)": "Ir -1.78 0.22 -2.03; Ir 0.22 -1.78 2.04; Ir 0.22 -1.78 -2.04; Ir -1.78 0.22 2.04; Ir 2.18 -1.75 0.00; Ir -1.75 2.18 0.00; Ir 2.15 0.21 -1.93; Ir 0.21 2.15 -1.93; Ir 2.15 0.21 1.93; Ir 0.21 2.15 1.93; Ir 2.13 2.13 0.00"}, "the highest saddle, in r²SCAN": {"on a hop in which": "an atom of Ir moves 2.6 Å", "that atom's nearest atoms' distances, Å": {"Ir": [2.47, 2.48, 2.49, 2.52, 2.86, 2.96, 2.96, 3.0]}, "guest's nearest atoms' distances, Å": {"Ir": [2.7, 2.71, 2.71, 2.73, 2.8, 2.8, 2.89, 2.9, 2.9, 2.91, 3.0, 3.3]}, "guest's Bader charge, e": 1.67, "guest's Bader volume, Å³": 11.6, "guest's moment, μB": 0.0, "relaxation volume, Å³": 6.4, "atoms around the guest (x y z from it, Å)": "Ir -1.78 0.15 -2.02; Ir 0.23 -1.76 2.04; Ir -1.78 0.22 2.03; Ir 0.36 -1.73 -2.08; Ir 2.19 -1.74 0.00; Ir -1.76 2.18 0.00; Ir 2.15 0.21 1.93; Ir 0.20 2.15 1.93; Ir 0.19 2.15 -1.94; Ir 2.16 0.22 -1.94; Ir 2.11 2.13 -0.01; Ir -1.68 -2.64 -1.03"}, "path": {"about": "Energies here are r²SCAN's with the quicker settings, over form A, which is the lowest with the final ones. These hops can be repeated without end, and each round advances the guest by 1.36 Å along [0 1 1] on average.", "forms": {"A": {"energy, eV": 0.0, "form": "The guest is on a site of Ir, 0.3 Å from its centre. Empty site: Ir (2.4 Å from the guest)."}, "B": {"energy, eV": 0.6, "form": "The guest is on a site of Ir, 0.02 Å from its centre. Empty site: Ir (4.7 Å from the guest)."}}, "hops": [{"from": "A", "to": "B", "in which": "an atom of Ir moves 2.6 Å", "top, eV": 2.56}, {"from": "B", "to": "A", "in which": "an atom of Ir moves 2.6 Å", "top, eV": 2.56}, {"from": "A", "to": "A", "in which": "the guest moves 2.12 Å", "top, eV": 0.78}]}, "run_times": ["r²SCAN relaxation of the perfect supercell, in our DFT code (108 atoms): 62 s on 16 vCPUs (AMD EPYC).", "r²SCAN single points at the full cutoff, on the fine mesh with a search for lower electronic states, and on the coarse mesh, in our DFT code, 2 runs (107 to 108 atoms): 1,034 to 1,072 s each on 16 vCPUs (AMD EPYC).", "single points in PBEsol, RPBE, optB86b-vdW, in our DFT code, 2 runs (107 to 108 atoms): 226 to 270 s each on 8 vCPUs (AMD EPYC).", "relaxations of a reference crystal or molecule in each functional, in our DFT code, 4 runs (1 to 2 atoms): 8 to 21 s each on 8 vCPUs (AMD EPYC, Intel Xeon).", "a search for forms and paths with the learned potential PET-OMat-S 1.0, which only proposes structures (107 atoms): 124 s on 8 vCPUs (Intel Xeon).", "a stretch of the search for the lowest path, which is many r²SCAN relaxations and elastic bands, in our DFT code (107 atoms): 69 s on one H100.", "r²SCAN single points at the full cutoff, on the fine mesh with a search for lower electronic states, and on the coarse mesh, in our DFT code, 4 runs (107 to 108 atoms): 47 to 69 s each on one H100.", "single points in PBEsol, RPBE, optB86b-vdW, in our DFT code, 2 runs (107 to 108 atoms): 19 to 37 s each on one H100.", "a search for single sites' forms with the learned potential PET-OMat-S 1.0, which only proposes structures, 2 runs (107 to 108 atoms): 48 to 73 s each on 4 vCPUs (Intel Xeon).", "r²SCAN relaxations of one site, in our DFT code, 2 runs (107 to 108 atoms): 82 to 87 s each on 8 vCPUs (AMD EPYC)."]}